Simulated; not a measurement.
{"material": "amorphous Sc₀.₈Y₀.₂O₁.₅ on GaN", "family": "amorphous insulators on GaN and silicon carbide", "design": {"channel": "GaN", "host": "Sc", "guest": "Y", "share": 0.2, "nitrogen": 0}, "what": "one periodic stack of amorphous Sc₀.₈Y₀.₂O₁.₅ and GaN(0001), with two interfaces", "formula": "Ga120Sc35Y9H18N120O75", "method": "Quenched from the melt with the learned potential PET-MAD, and partly relaxed in r²SCAN with the channel's inner planes held. The barriers use this stack's line-up, HSE06 edges for the channel, and dielectric-dependent PBE0 edges for the vibrating glass. The channel is two mirrored halves, whose backs are capped with hydrogen and face each other across a gap.", "check_against_measurements": {"summary": "Barriers for holes were compared with 18 photoemission values from three groups, mostly of simple oxides on GaN. A change of insulator within one group's values was 0.63 eV off, against 1.03 eV for predicting no change, but among the metal oxides alone it was hardly better than predicting no change. Barriers for electrons failed the same check (1.6 eV off, no better than no change), and oxynitrides, the interface's own dipole and the other properties are unchecked.", "properties": {"barrier for holes": {"bar": "missed, with an error in a change of 0.63 eV, where 0.5 was allowed and predicting no change gives 1.03", "least_change_taken_as_resolved": "0.65 eV"}}, "failed": {"barrier for electrons": "an error in a change of 1.63 eV, against a bar of 0.50 and 1.60 for predicting no change"}}, "known_limit": "Against 12 measured cases on GaN and SiC, ten of this method's conduction edges were within about 0.8 eV, as often high as low. MgO's was about 3 eV too low, and that of an oxide of Al and Ti 1.5 eV too high. So a change in the barrier for electrons between insulators was no better than predicting none.", "caveats": ["By our own rule, a cell is partly crystallised if its cations' strongest Bragg peak is over half a perfect crystal's. Glassy ones have 0.15 to 0.4 of it, and some lie between.", "The hybrid's gaps of these glasses can miss those of real films by about 2 eV either way. Silica's is 9.9 eV against a measured 8.9 (Afanas'ev and Stesmans, 2000), and MgO's barriers on GaN are 2.3 eV for holes and 0.1 for electrons, against a measured 1.2 and 2.8 (Supardan and colleagues, 2019)."], "quench_ps": 13.8, "partly_crystallised": false, "strongest_bragg_peak_of_the_cations": 0.381, "barriers_ev": {"electrons": 1.858, "holes": 0.942}, "r2scan_gap_at_one_k_point_ev": 2.164, "largest_force_left_ev_angstrom": 0.116, "structure_from_learned_potential": {"lattice_angstrom": [[9.567, 5.524, 0.0], [-9.567, 5.524, 0.0], [0.0, 0.0, 45.672]], "sites_fractional": [["Ga", 0.0039, 0.5023, 0.6139], ["Ga", 0.1733, 0.8381, 0.6131], ["Ga", 0.0083, 0.0026, 0.6141], ["Ga", 0.177, 0.3371, 0.6127], ["Ga", 0.3405, 0.6677, 0.6128], ["Ga", 0.3406, 0.1694, 0.6134], ["Ga", 0.5074, 0.504, 0.6152], ["Ga", 0.6737, 0.8345, 0.6153], ["Ga", 0.5026, 0.9987, 0.612], ["Ga", 0.6742, 0.3407, 0.6135], ["Ga", 0.8408, 0.6697, 0.6164], ["Ga", 0.8444, 0.1661, 0.6139], ["N", 0.1723, 0.6688, 0.6004], ["N", 0.3387, 0.0034, 0.5991], ["N", 0.1738, 0.1693, 0.5996], ["N", 0.3422, 0.5029, 0.5996], ["N", 0.5071, 0.8343, 0.5996], ["N", 0.5059, 0.3372, 0.6002], ["N", 0.6739, 0.6682, 0.6011], ["N", 0.8397, 0.9993, 0.6003], ["N", 0.6748, 0.1697, 0.6015], ["N", 0.84, 0.5051, 0.6002], ["N", 0.0045, 0.8341, 0.6002], ["N", 0.0073, 0.3362, 0.6003], ["Ga", 0.1672, 0.6668, 0.5574], ["Ga", 0.3336, 0.0005, 0.5567], ["Ga", 0.1672, 0.1666, 0.5571], ["Ga", 0.3349, 0.5005, 0.5571], ["Ga", 0.5014, 0.8333, 0.5571], ["Ga", 0.5004, 0.3342, 0.5574], ["Ga", 0.6677, 0.6668, 0.5581], ["Ga", 0.8339, 0.9994, 0.5575], ["Ga", 0.6681, 0.1675, 0.5577], ["Ga", 0.8342, 0.5013, 0.5574], ["Ga", 0.9997, 0.8327, 0.5576], ["Ga", 0.0009, 0.3338, 0.5573], ["N", 0.0, 0.5, 0.5435], ["N", 0.1667, 0.8333, 0.5435], ["N", 0.0, 0.0, 0.5435], ["N", 0.1667, 0.3333, 0.5435], ["N", 0.3333, 0.6667, 0.5435], ["N", 0.3333, 0.1667, 0.5435], ["N", 0.5, 0.5, 0.5435], ["N", 0.6667, 0.8333, 0.5435], ["N", 0.5, 0.0, 0.5435], ["N", 0.6667, 0.3333, 0.5435], ["N", 0.8333, 0.6667, 0.5435], ["N", 0.8333, 0.1667, 0.5435], ["Ga", 0.0, 0.5, 0.5006], ["Ga", 0.1667, 0.8333, 0.5006], ["Ga", 0.0, 0.0, 0.5006], ["Ga", 0.1667, 0.3333, 0.5006], ["Ga", 0.3333, 0.6667, 0.5006], ["Ga", 0.3333, 0.1667, 0.5006], ["Ga", 0.5, 0.5, 0.5006], ["Ga", 0.6667, 0.8333, 0.5006], ["Ga", 0.5, 0.0, 0.5006], ["Ga", 0.6667, 0.3333, 0.5006], ["Ga", 0.8333, 0.6667, 0.5006], ["Ga", 0.8333, 0.1667, 0.5006], ["N", 0.1667, 0.6667, 0.4866], ["N", 0.3333, 1.0, 0.4866], ["N", 0.1667, 0.1667, 0.4866], ["N", 0.3333, 0.5, 0.4866], ["N", 0.5, 0.8333, 0.4866], ["N", 0.5, 0.3333, 0.4866], ["N", 0.6667, 0.6667, 0.4866], ["N", 0.8333, 1.0, 0.4866], ["N", 0.6667, 0.1667, 0.4866], ["N", 0.8333, 0.5, 0.4866], ["N", 0.0, 0.8333, 0.4866], ["N", 1.0, 0.3333, 0.4866], ["Ga", 0.1667, 0.6667, 0.4437], ["Ga", 0.3333, 1.0, 0.4437], ["Ga", 0.1667, 0.1667, 0.4437], ["Ga", 0.3333, 0.5, 0.4437], ["Ga", 0.5, 0.8333, 0.4437], ["Ga", 0.5, 0.3333, 0.4437], ["Ga", 0.6667, 0.6667, 0.4437], ["Ga", 0.8333, 1.0, 0.4437], ["Ga", 0.6667, 0.1667, 0.4437], ["Ga", 0.8333, 0.5, 0.4437], ["Ga", 0.0, 0.8333, 0.4437], ["Ga", 1.0, 0.3333, 0.4437], ["N", 0.0, 0.5, 0.4297], ["N", 0.1667, 0.8333, 0.4297], ["N", 0.0, 0.0, 0.4297], ["N", 0.1667, 0.3333, 0.4297], ["N", 0.3333, 0.6667, 0.4297], ["N", 0.3333, 0.1667, 0.4297], ["N", 0.5, 0.5, 0.4297], ["N", 0.6667, 0.8333, 0.4297], ["N", 0.5, 0.0, 0.4297], ["N", 0.6667, 0.3333, 0.4297], ["N", 0.8333, 0.6667, 0.4297], ["N", 0.8333, 0.1667, 0.4297], ["Ga", 0.0, 0.5, 0.3869], ["Ga", 0.1667, 0.8333, 0.3869], ["Ga", 0.0, 0.0, 0.3869], ["Ga", 0.1667, 0.3333, 0.3869], ["Ga", 0.3333, 0.6667, 0.3869], ["Ga", 0.3333, 0.1667, 0.3869], ["Ga", 0.5, 0.5, 0.3869], ["Ga", 0.6667, 0.8333, 0.3869], ["Ga", 0.5, 0.0, 0.3869], ["Ga", 0.6667, 0.3333, 0.3869], ["Ga", 0.8333, 0.6667, 0.3869], ["Ga", 0.8333, 0.1667, 0.3869], ["N", 0.1667, 0.6667, 0.3729], ["N", 0.3333, 1.0, 0.3729], ["N", 0.1667, 0.1667, 0.3729], ["N", 0.3333, 0.5, 0.3729], ["N", 0.5, 0.8333, 0.3729], ["N", 0.5, 0.3333, 0.3729], ["N", 0.6667, 0.6667, 0.3729], ["N", 0.8333, 1.0, 0.3729], ["N", 0.6667, 0.1667, 0.3729], ["N", 0.8333, 0.5, 0.3729], ["N", 0.0, 0.8333, 0.3729], ["N", 1.0, 0.3333, 0.3729], ["H", 0.3333, 1.0, 0.3505], ["H", 0.1667, 0.1667, 0.3505], ["H", 0.3333, 0.5, 0.3505], ["H", 0.5, 0.8333, 0.3505], ["H", 0.6667, 0.6667, 0.3505], ["H", 0.6667, 0.1667, 0.3505], ["H", 0.8333, 0.5, 0.3505], ["H", 0.0, 0.8333, 0.3505], ["H", 1.0, 0.3333, 0.3505], ["Ga", 0.9936, 0.4997, 0.0004], ["Ga", 0.1607, 0.8321, 0.9996], ["Ga", 0.9984, 0.0035, 0.9984], ["Ga", 0.1629, 0.3306, 0.0006], ["Ga", 0.3291, 0.6668, 0.0024], ["Ga", 0.3304, 0.1664, 0.0006], ["Ga", 0.4975, 0.5, 0.0001], ["Ga", 0.6639, 0.8357, 0.9995], ["Ga", 0.4969, 0.0003, 0.0007], ["Ga", 0.665, 0.3348, 0.9994], ["Ga", 0.8293, 0.6671, 0.9993], ["Ga", 0.8305, 0.168, 0.9973], ["N", 0.161, 0.6649, 0.0146], ["N", 0.3299, 0.9994, 0.0141], ["N", 0.164, 0.166, 0.0142], ["N", 0.33, 0.4986, 0.0141], ["N", 0.4974, 0.8341, 0.0143], ["N", 0.499, 0.3344, 0.014], ["N", 0.6626, 0.6683, 0.0138], ["N", 0.8304, 0.0026, 0.013], ["N", 0.6653, 0.1678, 0.0131], ["N", 0.8291, 0.5011, 0.014], ["N", 0.9951, 0.835, 0.0132], ["N", 0.996, 0.3318, 0.0135], ["Ga", 0.1656, 0.6666, 0.0571], ["Ga", 0.3329, 0.9998, 0.0568], ["Ga", 0.166, 0.1661, 0.0568], ["Ga", 0.3332, 0.4994, 0.057], ["Ga", 0.5004, 0.8338, 0.0571], ["Ga", 0.5003, 0.3334, 0.0568], ["Ga", 0.6664, 0.667, 0.0566], ["Ga", 0.8332, 0.0008, 0.0561], ["Ga", 0.6674, 0.1672, 0.0564], ["Ga", 0.8328, 0.5003, 0.0567], ["Ga", 0.9993, 0.8338, 0.0562], ["Ga", 0.9992, 0.3328, 0.0565], ["N", 0.0, 0.5, 0.0709], ["N", 0.1667, 0.8333, 0.0709], ["N", 0.0, 0.0, 0.0709], ["N", 0.1667, 0.3333, 0.0709], ["N", 0.3333, 0.6667, 0.0709], ["N", 0.3333, 0.1667, 0.0709], ["N", 0.5, 0.5, 0.0709], ["N", 0.6667, 0.8333, 0.0709], ["N", 0.5, 0.0, 0.0709], ["N", 0.6667, 0.3333, 0.0709], ["N", 0.8333, 0.6667, 0.0709], ["N", 0.8333, 0.1667, 0.0709], ["Ga", 0.0, 0.5, 0.1137], ["Ga", 0.1667, 0.8333, 0.1137], ["Ga", 0.0, 0.0, 0.1137], ["Ga", 0.1667, 0.3333, 0.1137], ["Ga", 0.3333, 0.6667, 0.1137], ["Ga", 0.3333, 0.1667, 0.1137], ["Ga", 0.5, 0.5, 0.1137], ["Ga", 0.6667, 0.8333, 0.1137], ["Ga", 0.5, 0.0, 0.1137], ["Ga", 0.6667, 0.3333, 0.1137], ["Ga", 0.8333, 0.6667, 0.1137], ["Ga", 0.8333, 0.1667, 0.1137], ["N", 0.1667, 0.6667, 0.1277], ["N", 0.3333, 1.0, 0.1277], ["N", 0.1667, 0.1667, 0.1277], ["N", 0.3333, 0.5, 0.1277], ["N", 0.5, 0.8333, 0.1277], ["N", 0.5, 0.3333, 0.1277], ["N", 0.6667, 0.6667, 0.1277], ["N", 0.8333, 1.0, 0.1277], ["N", 0.6667, 0.1667, 0.1277], ["N", 0.8333, 0.5, 0.1277], ["N", 0.0, 0.8333, 0.1277], ["N", 1.0, 0.3333, 0.1277], ["Ga", 0.1667, 0.6667, 0.1706], ["Ga", 0.3333, 1.0, 0.1706], ["Ga", 0.1667, 0.1667, 0.1706], ["Ga", 0.3333, 0.5, 0.1706], ["Ga", 0.5, 0.8333, 0.1706], ["Ga", 0.5, 0.3333, 0.1706], ["Ga", 0.6667, 0.6667, 0.1706], ["Ga", 0.8333, 1.0, 0.1706], ["Ga", 0.6667, 0.1667, 0.1706], ["Ga", 0.8333, 0.5, 0.1706], ["Ga", 0.0, 0.8333, 0.1706], ["Ga", 1.0, 0.3333, 0.1706], ["N", 0.0, 0.5, 0.1846], ["N", 0.1667, 0.8333, 0.1846], ["N", 0.0, 0.0, 0.1846], ["N", 0.1667, 0.3333, 0.1846], ["N", 0.3333, 0.6667, 0.1846], ["N", 0.3333, 0.1667, 0.1846], ["N", 0.5, 0.5, 0.1846], ["N", 0.6667, 0.8333, 0.1846], ["N", 0.5, 0.0, 0.1846], ["N", 0.6667, 0.3333, 0.1846], ["N", 0.8333, 0.6667, 0.1846], ["N", 0.8333, 0.1667, 0.1846], ["Ga", 0.0, 0.5, 0.2275], ["Ga", 0.1667, 0.8333, 0.2275], ["Ga", 0.0, 0.0, 0.2275], ["Ga", 0.1667, 0.3333, 0.2275], ["Ga", 0.3333, 0.6667, 0.2275], ["Ga", 0.3333, 0.1667, 0.2275], ["Ga", 0.5, 0.5, 0.2275], ["Ga", 0.6667, 0.8333, 0.2275], ["Ga", 0.5, 0.0, 0.2275], ["Ga", 0.6667, 0.3333, 0.2275], ["Ga", 0.8333, 0.6667, 0.2275], ["Ga", 0.8333, 0.1667, 0.2275], ["N", 0.1667, 0.6667, 0.2415], ["N", 0.3333, 1.0, 0.2415], ["N", 0.1667, 0.1667, 0.2415], ["N", 0.3333, 0.5, 0.2415], ["N", 0.5, 0.8333, 0.2415], ["N", 0.5, 0.3333, 0.2415], ["N", 0.6667, 0.6667, 0.2415], ["N", 0.8333, 1.0, 0.2415], ["N", 0.6667, 0.1667, 0.2415], ["N", 0.8333, 0.5, 0.2415], ["N", 0.0, 0.8333, 0.2415], ["N", 1.0, 0.3333, 0.2415], ["H", 0.3333, 1.0, 0.2638], ["H", 0.1667, 0.1667, 0.2638], ["H", 0.3333, 0.5, 0.2638], ["H", 0.5, 0.8333, 0.2638], ["H", 0.6667, 0.6667, 0.2638], ["H", 0.6667, 0.1667, 0.2638], ["H", 0.8333, 0.5, 0.2638], ["H", 0.0, 0.8333, 0.2638], ["H", 1.0, 0.3333, 0.2638], ["O", 0.5998, 0.2883, 0.832], ["Sc", 0.3483, 0.0028, 0.6819], ["O", 0.6779, 0.352, 0.6542], ["Sc", 0.5553, 0.2796, 0.8745], ["O", 0.9098, 0.4923, 0.7422], ["O", 0.5041, 0.6699, 0.7051], ["O", 0.0655, 0.3653, 0.7595], ["O", 0.6714, 0.4801, 0.7062], ["O", 0.8578, 0.3154, 0.7005], ["O", 0.4924, 0.3231, 0.9139], ["O", 0.0545, 0.2092, 0.7023], ["O", 0.6342, 0.654, 0.9107], ["O", 0.4884, 0.4306, 0.861], ["O", 0.1813, 0.6547, 0.908], ["Sc", 0.3132, 0.8307, 0.9388], ["O", 0.8254, 0.1731, 0.9557], ["O", 0.8139, 0.493, 0.9054], ["Sc", 0.1873, 0.1709, 0.6783], ["O", 0.6681, 0.8297, 0.6555], ["Sc", 0.4108, 0.133, 0.8157], ["O", 0.3241, 0.4975, 0.9123], ["O", 0.8398, 0.0826, 0.7403], ["O", 0.3312, 0.9766, 0.9087], ["O", 0.4096, 0.9479, 0.827], ["O", 0.6435, 0.1758, 0.9084], ["Sc", 0.8791, 0.6318, 0.7668], ["Sc", 0.267, 0.2614, 0.859], ["O", 0.8778, 0.8819, 0.7015], ["O", 0.7331, 0.6999, 0.8513], ["Sc", 0.18, 0.2885, 0.7423], ["O", 0.862, 0.1672, 0.6548], ["O", 0.6466, 0.9932, 0.7012], ["Sc", 0.0227, 0.8496, 0.6805], ["Y", 0.6765, 0.171, 0.6736], ["O", 0.8266, 0.013, 0.9108], ["O", 0.1791, 0.5144, 0.701], ["Sc", 0.2048, 0.5041, 0.8804], ["O", 0.0898, 0.7639, 0.7623], ["O", 0.3721, 0.6564, 0.8585], ["Sc", 0.5136, 0.3423, 0.6796], ["O", 0.4063, 0.1656, 0.7673], ["O", 0.5105, 0.5056, 0.6563], ["O", 0.653, 0.8377, 0.9583], ["O", 0.5177, 0.5882, 0.8068], ["Y", 0.5587, 0.6166, 0.7599], ["O", 0.3531, 0.1721, 0.6544], ["Y", 0.5727, 0.9772, 0.7483], ["Sc", 0.1098, 0.0829, 0.8056], ["Sc", 0.0086, 0.6686, 0.897], ["O", 0.6499, 0.4718, 0.7717], ["O", 0.0085, 0.5033, 0.6548], ["Sc", 0.5056, 0.8276, 0.6782], ["O", 0.1609, 0.3289, 0.959], ["O", 0.5122, 0.1776, 0.7029], ["O", 0.1931, 0.0095, 0.704], ["O", 0.3256, 0.6642, 0.9611], ["O", 0.4906, 0.4989, 0.9589], ["O", 0.2201, 0.6245, 0.7931], ["Sc", 0.8548, 0.0421, 0.6972], ["O", 0.0331, 0.686, 0.7002], ["Sc", 0.1815, 0.6778, 0.6759], ["O", 0.9888, 0.0202, 0.9584], ["Sc", 0.4823, 0.156, 0.9368], ["Sc", 0.9968, 0.1684, 0.9293], ["O", 0.4892, 0.8324, 0.911], ["Sc", 0.8736, 0.2855, 0.7451], ["Y", 0.6962, 0.6849, 0.6874], ["O", 0.3356, 0.4608, 0.7591], ["O", 0.1067, 0.0932, 0.7598], ["O", 0.1912, 0.3432, 0.6534], ["O", 0.636, 0.8408, 0.7653], ["O", 0.0376, 0.0125, 0.6538], ["Sc", 0.3493, 0.5065, 0.6831], ["Sc", 0.8616, 0.5044, 0.6944], ["O", 0.9804, 0.4802, 0.96], ["Sc", 0.549, 0.6296, 0.8695], ["Sc", 0.6598, 0.0048, 0.9296], ["Sc", 0.2524, 0.8154, 0.8], ["O", 0.1301, 0.7866, 0.862], ["O", 0.1842, 0.8471, 0.6537], ["Sc", 0.8455, 0.921, 0.7616], ["O", 0.344, 0.6626, 0.6536], ["O", 0.2057, 0.9759, 0.8002], ["Sc", 0.3244, 0.3226, 0.9347], ["O", 0.8541, 0.6792, 0.6572], ["O", 0.3563, 0.8913, 0.7621], ["Y", 0.361, 0.85, 0.8704], ["O", 0.0157, 0.3593, 0.9108], ["O", 0.3425, 0.832, 0.6996], ["O", 0.9903, 0.8327, 0.9026], ["O", 0.3636, 0.1371, 0.8619], ["Sc", 0.4888, 0.67, 0.9362], ["O", 0.9078, 0.9233, 0.8026], ["O", 0.0867, 0.0329, 0.8503], ["Sc", 0.9237, 0.8137, 0.8362], ["Sc", 0.6626, 0.5012, 0.9339], ["Y", 0.15, 0.6033, 0.7477], ["Sc", 0.1694, 0.9935, 0.8867], ["Sc", 0.8278, 0.3396, 0.9303], ["O", 0.6771, 0.2016, 0.7587], ["Sc", 0.2261, 0.985, 0.7541], ["O", 0.4958, 0.9903, 0.6525], ["O", 0.8044, 0.6564, 0.9593], ["O", 0.7907, 0.7284, 0.7475], ["Y", 0.8408, 0.8393, 0.9323], ["Y", 0.2961, 0.485, 0.8076], ["O", 0.1794, 0.1839, 0.9042], ["Sc", 0.0286, 0.3469, 0.6759], ["O", 0.2923, 0.2599, 0.8151], ["O", 0.3425, 0.3354, 0.7027], ["O", 0.4941, 0.9985, 0.9593], ["O", 0.6644, 0.334, 0.9581], ["Sc", 0.5745, 0.2975, 0.7475], ["O", 0.1755, 0.3742, 0.849], ["O", 0.341, 0.1812, 0.9605], ["Sc", 0.1494, 0.4967, 0.9418], ["O", 0.8789, 0.6468, 0.8108], ["O", 0.1613, 0.8183, 0.9604], ["Y", 0.6508, 0.5045, 0.8204]]}, "structure_after_r2scan": {"lattice_angstrom": [[9.567, 5.524, 0.0], [-9.567, 5.524, 0.0], [0.0, 0.0, 45.672]], "sites_fractional": [["Ga", 0.9996, 0.4997, 0.6139], ["Ga", 0.1696, 0.8366, 0.6131], ["Ga", 0.0042, 0.0006, 0.6146], ["Ga", 0.1732, 0.3354, 0.6132], ["Ga", 0.3375, 0.6655, 0.613], ["Ga", 0.3375, 0.1673, 0.6136], ["Ga", 0.5042, 0.5023, 0.6159], ["Ga", 0.6714, 0.8332, 0.6163], ["Ga", 0.5001, 0.9974, 0.6126], ["Ga", 0.67, 0.3377, 0.6137], ["Ga", 0.8372, 0.6682, 0.617], ["Ga", 0.84, 0.1644, 0.6142], ["N", 0.1693, 0.6672, 0.6006], ["N", 0.3362, 0.0014, 0.5993], ["N", 0.1705, 0.1674, 0.6], ["N", 0.3391, 0.5008, 0.5999], ["N", 0.5048, 0.8327, 0.6002], ["N", 0.5024, 0.3358, 0.6003], ["N", 0.6708, 0.667, 0.6015], ["N", 0.8365, 0.998, 0.6006], ["N", 0.6714, 0.1677, 0.6013], ["N", 0.8363, 0.5035, 0.6004], ["N", 0.0013, 0.8329, 0.6004], ["N", 0.0038, 0.3341, 0.6004], ["Ga", 0.167, 0.6667, 0.5575], ["Ga", 0.3335, 0.0003, 0.5569], ["Ga", 0.1669, 0.1664, 0.5574], ["Ga", 0.3347, 0.5, 0.5573], ["Ga", 0.5013, 0.8331, 0.5575], ["Ga", 0.5001, 0.3342, 0.5576], ["Ga", 0.6674, 0.6667, 0.5585], ["Ga", 0.8334, 0.9991, 0.5578], ["Ga", 0.6677, 0.1672, 0.5578], ["Ga", 0.8338, 0.5014, 0.5577], ["Ga", 0.9992, 0.8328, 0.5578], ["Ga", 0.0005, 0.3335, 0.5575], ["N", 0.0, 0.5, 0.5435], ["N", 0.1667, 0.8333, 0.5435], ["N", 0.0, 0.0, 0.5435], ["N", 0.1667, 0.3333, 0.5435], ["N", 0.3333, 0.6667, 0.5435], ["N", 0.3333, 0.1667, 0.5435], ["N", 0.5, 0.5, 0.5435], ["N", 0.6667, 0.8333, 0.5435], ["N", 0.5, 0.0, 0.5435], ["N", 0.6667, 0.3333, 0.5435], ["N", 0.8333, 0.6667, 0.5435], ["N", 0.8333, 0.1667, 0.5435], ["Ga", 0.0, 0.5, 0.5006], ["Ga", 0.1667, 0.8333, 0.5006], ["Ga", 0.0, 0.0, 0.5006], ["Ga", 0.1667, 0.3333, 0.5006], ["Ga", 0.3333, 0.6667, 0.5006], ["Ga", 0.3333, 0.1667, 0.5006], ["Ga", 0.5, 0.5, 0.5006], ["Ga", 0.6667, 0.8333, 0.5006], ["Ga", 0.5, 0.0, 0.5006], ["Ga", 0.6667, 0.3333, 0.5006], ["Ga", 0.8333, 0.6667, 0.5006], ["Ga", 0.8333, 0.1667, 0.5006], ["N", 0.1667, 0.6667, 0.4866], ["N", 0.3333, 1.0, 0.4866], ["N", 0.1667, 0.1667, 0.4866], ["N", 0.3333, 0.5, 0.4866], ["N", 0.5, 0.8333, 0.4866], ["N", 0.5, 0.3333, 0.4866], ["N", 0.6667, 0.6667, 0.4866], ["N", 0.8333, 1.0, 0.4866], ["N", 0.6667, 0.1667, 0.4866], ["N", 0.8333, 0.5, 0.4866], ["N", 0.0, 0.8333, 0.4866], ["N", 1.0, 0.3333, 0.4866], ["Ga", 0.1667, 0.6667, 0.4437], ["Ga", 0.3333, 1.0, 0.4437], ["Ga", 0.1667, 0.1667, 0.4437], ["Ga", 0.3333, 0.5, 0.4437], ["Ga", 0.5, 0.8333, 0.4437], ["Ga", 0.5, 0.3333, 0.4437], ["Ga", 0.6667, 0.6667, 0.4437], ["Ga", 0.8333, 1.0, 0.4437], ["Ga", 0.6667, 0.1667, 0.4437], ["Ga", 0.8333, 0.5, 0.4437], ["Ga", 0.0, 0.8333, 0.4437], ["Ga", 1.0, 0.3333, 0.4437], ["N", 0.0, 0.5, 0.4297], ["N", 0.1667, 0.8333, 0.4297], ["N", 0.0, 0.0, 0.4297], ["N", 0.1667, 0.3333, 0.4297], ["N", 0.3333, 0.6667, 0.4297], ["N", 0.3333, 0.1667, 0.4297], ["N", 0.5, 0.5, 0.4297], ["N", 0.6667, 0.8333, 0.4297], ["N", 0.5, 0.0, 0.4297], ["N", 0.6667, 0.3333, 0.4297], ["N", 0.8333, 0.6667, 0.4297], ["N", 0.8333, 0.1667, 0.4297], ["Ga", 0.0, 0.5, 0.3869], ["Ga", 0.1667, 0.8333, 0.3869], ["Ga", 0.0, 0.0, 0.3869], ["Ga", 0.1667, 0.3333, 0.3869], ["Ga", 0.3333, 0.6667, 0.3869], ["Ga", 0.3333, 0.1667, 0.3869], ["Ga", 0.5, 0.5, 0.3869], ["Ga", 0.6667, 0.8333, 0.3869], ["Ga", 0.5, 0.0, 0.3869], ["Ga", 0.6667, 0.3333, 0.3869], ["Ga", 0.8333, 0.6667, 0.3869], ["Ga", 0.8333, 0.1667, 0.3869], ["N", 0.1667, 0.6667, 0.3729], ["N", 0.3333, 1.0, 0.3729], ["N", 0.1667, 0.1667, 0.3729], ["N", 0.3333, 0.5, 0.3729], ["N", 0.5, 0.8333, 0.3729], ["N", 0.5, 0.3333, 0.3729], ["N", 0.6667, 0.6667, 0.3729], ["N", 0.8333, 1.0, 0.3729], ["N", 0.6667, 0.1667, 0.3729], ["N", 0.8333, 0.5, 0.3729], ["N", 0.0, 0.8333, 0.3729], ["N", 1.0, 0.3333, 0.3729], ["H", 0.3333, 1.0, 0.3505], ["H", 0.1667, 0.1667, 0.3505], ["H", 0.3333, 0.5, 0.3505], ["H", 0.5, 0.8333, 0.3505], ["H", 0.6667, 0.6667, 0.3505], ["H", 0.6667, 0.1667, 0.3505], ["H", 0.8333, 0.5, 0.3505], ["H", 0.0, 0.8333, 0.3505], ["H", 1.0, 0.3333, 0.3505], ["Ga", 0.9934, 0.4985, 0.0009], ["Ga", 0.1608, 0.8315, 0.9996], ["Ga", 0.998, 0.0023, 0.9984], ["Ga", 0.1632, 0.3298, 0.0003], ["Ga", 0.3287, 0.6663, 0.0025], ["Ga", 0.3305, 0.1659, 0.0], ["Ga", 0.4968, 0.4986, 0.0001], ["Ga", 0.6639, 0.8347, 0.9999], ["Ga", 0.4962, 0.9994, 0.0004], ["Ga", 0.6647, 0.3339, 0.9994], ["Ga", 0.8288, 0.666, 0.9996], ["Ga", 0.831, 0.1671, 0.9976], ["N", 0.161, 0.6643, 0.0148], ["N", 0.3299, 0.9993, 0.0141], ["N", 0.1643, 0.1654, 0.014], ["N", 0.3297, 0.498, 0.0141], ["N", 0.4971, 0.8336, 0.0144], ["N", 0.4988, 0.3335, 0.014], ["N", 0.6619, 0.6671, 0.014], ["N", 0.8305, 0.0016, 0.0133], ["N", 0.6652, 0.1669, 0.0131], ["N", 0.8288, 0.5001, 0.0142], ["N", 0.9951, 0.8343, 0.0133], ["N", 0.9967, 0.3308, 0.0137], ["Ga", 0.1656, 0.6665, 0.0571], ["Ga", 0.3328, 0.9999, 0.0566], ["Ga", 0.1662, 0.1661, 0.0566], ["Ga", 0.3329, 0.4993, 0.0569], ["Ga", 0.5003, 0.8339, 0.057], ["Ga", 0.5001, 0.3334, 0.0566], ["Ga", 0.6661, 0.6668, 0.0565], ["Ga", 0.8333, 0.0007, 0.0561], ["Ga", 0.6671, 0.167, 0.0562], ["Ga", 0.8325, 0.5001, 0.0568], ["Ga", 0.9993, 0.8338, 0.0562], ["Ga", 0.9993, 0.3325, 0.0564], ["N", 0.0, 0.5, 0.0709], ["N", 0.1667, 0.8333, 0.0709], ["N", 0.0, 0.0, 0.0709], ["N", 0.1667, 0.3333, 0.0709], ["N", 0.3333, 0.6667, 0.0709], ["N", 0.3333, 0.1667, 0.0709], ["N", 0.5, 0.5, 0.0709], ["N", 0.6667, 0.8333, 0.0709], ["N", 0.5, 0.0, 0.0709], ["N", 0.6667, 0.3333, 0.0709], ["N", 0.8333, 0.6667, 0.0709], ["N", 0.8333, 0.1667, 0.0709], ["Ga", 0.0, 0.5, 0.1137], ["Ga", 0.1667, 0.8333, 0.1137], ["Ga", 0.0, 0.0, 0.1137], ["Ga", 0.1667, 0.3333, 0.1137], ["Ga", 0.3333, 0.6667, 0.1137], ["Ga", 0.3333, 0.1667, 0.1137], ["Ga", 0.5, 0.5, 0.1137], ["Ga", 0.6667, 0.8333, 0.1137], ["Ga", 0.5, 0.0, 0.1137], ["Ga", 0.6667, 0.3333, 0.1137], ["Ga", 0.8333, 0.6667, 0.1137], ["Ga", 0.8333, 0.1667, 0.1137], ["N", 0.1667, 0.6667, 0.1277], ["N", 0.3333, 1.0, 0.1277], ["N", 0.1667, 0.1667, 0.1277], ["N", 0.3333, 0.5, 0.1277], ["N", 0.5, 0.8333, 0.1277], ["N", 0.5, 0.3333, 0.1277], ["N", 0.6667, 0.6667, 0.1277], ["N", 0.8333, 1.0, 0.1277], ["N", 0.6667, 0.1667, 0.1277], ["N", 0.8333, 0.5, 0.1277], ["N", 0.0, 0.8333, 0.1277], ["N", 1.0, 0.3333, 0.1277], ["Ga", 0.1667, 0.6667, 0.1706], ["Ga", 0.3333, 1.0, 0.1706], ["Ga", 0.1667, 0.1667, 0.1706], ["Ga", 0.3333, 0.5, 0.1706], ["Ga", 0.5, 0.8333, 0.1706], ["Ga", 0.5, 0.3333, 0.1706], ["Ga", 0.6667, 0.6667, 0.1706], ["Ga", 0.8333, 1.0, 0.1706], ["Ga", 0.6667, 0.1667, 0.1706], ["Ga", 0.8333, 0.5, 0.1706], ["Ga", 0.0, 0.8333, 0.1706], ["Ga", 1.0, 0.3333, 0.1706], ["N", 0.0, 0.5, 0.1846], ["N", 0.1667, 0.8333, 0.1846], ["N", 0.0, 0.0, 0.1846], ["N", 0.1667, 0.3333, 0.1846], ["N", 0.3333, 0.6667, 0.1846], ["N", 0.3333, 0.1667, 0.1846], ["N", 0.5, 0.5, 0.1846], ["N", 0.6667, 0.8333, 0.1846], ["N", 0.5, 0.0, 0.1846], ["N", 0.6667, 0.3333, 0.1846], ["N", 0.8333, 0.6667, 0.1846], ["N", 0.8333, 0.1667, 0.1846], ["Ga", 0.0, 0.5, 0.2275], ["Ga", 0.1667, 0.8333, 0.2275], ["Ga", 0.0, 0.0, 0.2275], ["Ga", 0.1667, 0.3333, 0.2275], ["Ga", 0.3333, 0.6667, 0.2275], ["Ga", 0.3333, 0.1667, 0.2275], ["Ga", 0.5, 0.5, 0.2275], ["Ga", 0.6667, 0.8333, 0.2275], ["Ga", 0.5, 0.0, 0.2275], ["Ga", 0.6667, 0.3333, 0.2275], ["Ga", 0.8333, 0.6667, 0.2275], ["Ga", 0.8333, 0.1667, 0.2275], ["N", 0.1667, 0.6667, 0.2415], ["N", 0.3333, 1.0, 0.2415], ["N", 0.1667, 0.1667, 0.2415], ["N", 0.3333, 0.5, 0.2415], ["N", 0.5, 0.8333, 0.2415], ["N", 0.5, 0.3333, 0.2415], ["N", 0.6667, 0.6667, 0.2415], ["N", 0.8333, 1.0, 0.2415], ["N", 0.6667, 0.1667, 0.2415], ["N", 0.8333, 0.5, 0.2415], ["N", 0.0, 0.8333, 0.2415], ["N", 1.0, 0.3333, 0.2415], ["H", 0.3333, 1.0, 0.2638], ["H", 0.1667, 0.1667, 0.2638], ["H", 0.3333, 0.5, 0.2638], ["H", 0.5, 0.8333, 0.2638], ["H", 0.6667, 0.6667, 0.2638], ["H", 0.6667, 0.1667, 0.2638], ["H", 0.8333, 0.5, 0.2638], ["H", 0.0, 0.8333, 0.2638], ["H", 1.0, 0.3333, 0.2638], ["O", 0.5784, 0.2917, 0.8301], ["Sc", 0.341, 0.9967, 0.6817], ["O", 0.6654, 0.3422, 0.6539], ["Sc", 0.5277, 0.281, 0.8717], ["O", 0.9095, 0.4898, 0.7443], ["O", 0.4968, 0.6646, 0.7048], ["O", 0.047, 0.312, 0.7701], ["O", 0.6644, 0.4666, 0.7072], ["O", 0.8531, 0.3094, 0.7027], ["O", 0.4942, 0.3237, 0.9137], ["O", 0.0466, 0.2045, 0.7023], ["O", 0.6324, 0.6514, 0.9116], ["O", 0.4613, 0.4218, 0.8612], ["O", 0.1747, 0.6515, 0.9091], ["Sc", 0.3106, 0.8293, 0.9377], ["O", 0.8263, 0.1706, 0.9563], ["O", 0.8183, 0.4958, 0.9067], ["Sc", 0.1807, 0.1672, 0.678], ["O", 0.6677, 0.8305, 0.6567], ["Sc", 0.3944, 0.1303, 0.8135], ["O", 0.3273, 0.5013, 0.9112], ["O", 0.8301, 0.078, 0.7387], ["O", 0.3324, 0.9794, 0.9076], ["O", 0.4, 0.9486, 0.8249], ["O", 0.6474, 0.1698, 0.9105], ["Sc", 0.8588, 0.6232, 0.7682], ["Sc", 0.2361, 0.2519, 0.8568], ["O", 0.8725, 0.8794, 0.7036], ["O", 0.6898, 0.701, 0.8497], ["Sc", 0.1617, 0.2734, 0.742], ["O", 0.8536, 0.1651, 0.6551], ["O", 0.6359, 0.9868, 0.7014], ["Sc", 0.0145, 0.8456, 0.6809], ["Y", 0.6701, 0.169, 0.6753], ["O", 0.8268, 0.0108, 0.9109], ["O", 0.1668, 0.5118, 0.7008], ["Sc", 0.196, 0.504, 0.8807], ["O", 0.0653, 0.7705, 0.7616], ["O", 0.361, 0.6599, 0.8601], ["Sc", 0.506, 0.3363, 0.6793], ["O", 0.3977, 0.1582, 0.7662], ["O", 0.5044, 0.5018, 0.657], ["O", 0.6534, 0.8364, 0.9589], ["O", 0.472, 0.5672, 0.8029], ["Y", 0.5337, 0.6067, 0.758], ["O", 0.345, 0.1658, 0.6544], ["Y", 0.5599, 0.9742, 0.7482], ["Sc", 0.0871, 0.0752, 0.8029], ["Sc", 0.007, 0.666, 0.8954], ["O", 0.6319, 0.4644, 0.7716], ["O", 0.0016, 0.4978, 0.6546], ["Sc", 0.4997, 0.822, 0.6783], ["O", 0.1631, 0.3289, 0.9588], ["O", 0.5025, 0.1695, 0.7032], ["O", 0.1861, 0.0047, 0.7035], ["O", 0.3241, 0.6638, 0.9613], ["O", 0.4879, 0.4963, 0.9591], ["O", 0.1877, 0.6196, 0.7902], ["Sc", 0.8454, 0.0354, 0.6953], ["O", 0.0319, 0.6841, 0.7011], ["Sc", 0.1724, 0.6707, 0.6741], ["O", 0.9876, 0.017, 0.9585], ["Sc", 0.4825, 0.154, 0.9359], ["Sc", 0.9969, 0.1656, 0.9291], ["O", 0.4888, 0.8287, 0.9113], ["Sc", 0.8739, 0.2794, 0.7491], ["Y", 0.6912, 0.6773, 0.6896], ["O", 0.3101, 0.4621, 0.7532], ["O", 0.0923, 0.0758, 0.7576], ["O", 0.1839, 0.3394, 0.6539], ["O", 0.6211, 0.8333, 0.7623], ["O", 0.0251, 0.0084, 0.6546], ["Sc", 0.3396, 0.5002, 0.6843], ["Sc", 0.8599, 0.4971, 0.7002], ["O", 0.9798, 0.476, 0.9608], ["Sc", 0.5189, 0.6202, 0.8732], ["Sc", 0.66, 0.0037, 0.9299], ["Sc", 0.2315, 0.8114, 0.8019], ["O", 0.143, 0.7912, 0.862], ["O", 0.1761, 0.8431, 0.6537], ["Sc", 0.8307, 0.9097, 0.7571], ["O", 0.3371, 0.6573, 0.6537], ["O", 0.1925, 0.9738, 0.7996], ["Sc", 0.3237, 0.3212, 0.9334], ["O", 0.8481, 0.6816, 0.6576], ["O", 0.3322, 0.8731, 0.7607], ["Y", 0.3691, 0.8578, 0.8696], ["O", 0.0157, 0.3581, 0.9111], ["O", 0.331, 0.8221, 0.7], ["O", 0.9855, 0.8273, 0.9012], ["O", 0.3422, 0.1324, 0.8595], ["Sc", 0.4895, 0.6697, 0.9374], ["O", 0.8817, 0.9247, 0.7997], ["O", 0.0616, 0.0223, 0.8484], ["Sc", 0.8792, 0.8187, 0.8347], ["Sc", 0.664, 0.5006, 0.934], ["Y", 0.1622, 0.6528, 0.7437], ["Sc", 0.162, 0.9832, 0.8832], ["Sc", 0.8267, 0.3367, 0.9304], ["O", 0.6733, 0.1988, 0.7593], ["Sc", 0.2117, 0.9814, 0.7531], ["O", 0.4904, 0.9867, 0.653], ["O", 0.8027, 0.6562, 0.9599], ["O", 0.7669, 0.7087, 0.745], ["Y", 0.8399, 0.8367, 0.9319], ["Y", 0.2449, 0.4608, 0.8018], ["O", 0.1742, 0.1827, 0.9029], ["Sc", 0.02, 0.3432, 0.6764], ["O", 0.2651, 0.2515, 0.8128], ["O", 0.3365, 0.3282, 0.7021], ["O", 0.4908, 0.9959, 0.9593], ["O", 0.6636, 0.3332, 0.9583], ["Sc", 0.569, 0.2935, 0.7472], ["O", 0.1592, 0.3767, 0.8482], ["O", 0.3419, 0.1821, 0.96], ["Sc", 0.1476, 0.4961, 0.942], ["O", 0.8487, 0.6507, 0.8116], ["O", 0.163, 0.8192, 0.9605], ["Y", 0.6149, 0.5041, 0.8195]]}, "definitions": "The barrier for holes is the channel's valence edge less the insulator's, and that for electrons is the insulator's conduction edge less the channel's. By our own rule, the glass's valence edge passes over one filled level for every 20 anions, which in oxides usually puts it 0.2 to 0.7 eV under the highest, and with nitrogen can put it further. Its conduction edge passes over up to as many empty levels that are spread over fewer than ten atoms.", "run_times": ["r²SCAN and HSE06 on the channel's crystal (4 atoms): 11 s on 16 vCPUs (Intel Xeon).", "melt, quench and vibrations of the glass with PET-MAD, 6 runs (100 atoms): 1,062 to 2,041 s each on 4 vCPUs (AMD EPYC, Intel Xeon).", "r²SCAN relaxation of the glass in the DFT code, 6 runs (100 atoms): 71 to 405 s each on 16 vCPUs (AMD EPYC, Intel Xeon).", "levels of the glass in the DFT code, once with HSE06 and twice with dielectric-dependent PBE0, 6 runs (100 atoms): 217 to 459 s each on 16 vCPUs (AMD EPYC, Intel Xeon).", "melt and quench of the insulator on the channel with PET-MAD, 10 runs (287 atoms): 608 to 1,584 s each on 16 vCPUs (AMD EPYC, Intel Xeon).", "r²SCAN relaxation of the stack in the DFT code, 10 runs (377 atoms): 322 to 886 s each on 16 vCPUs (AMD EPYC, Intel Xeon)."]}